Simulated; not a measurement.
{"formula": "TaC", "space_group": "Fm-3m", "property": "the elastic constants, and the bulk, shear and Young's moduli", "method": {"name": "small strains, starting from the crystal as relaxed in SCAN", "program": "VASP 6.6.1", "run_in": "SCAN", "as_run": ["VASP strained the relaxed crystal, in SCAN."], "in_general": "The cell is strained slightly along each independent direction, its atoms are relaxed, and the elastic constants are read from the stresses, in the ground state's own method and magnetic order. The moduli are Hill's means for a dense polycrystal at 0 K. They say how a perfect crystal gives at first, and nothing of when it yields or breaks. Our DFT code, VASP or ABINIT gives the forces and stresses, and our own scripts fit the constants to them. Outside our DFT code they also relax the atoms, and they correct VASP's stress for its cutoff."}, "notes": ["VASP strained the relaxed crystal, in SCAN."], "structure": {"cell": {"a": 4.443}, "sites": [["Ta", "4a", 0, 0, 0], ["C", "4b", 0.5, 0.5, 0.5]], "relaxed_in": "SCAN", "starting_structure": "a measured one from the Crystallography Open Database"}, "values": {"bulk_modulus_in_GPa": 348, "shear_modulus_in_GPa": 233, "Young's_modulus_in_GPa": 571}, "notes_on_the_results": {"notes": ["Elastic constants in GPa (atoms relaxed under strains of about 2%): C₁₁ = 774, C₁₂ = 135, C₄₄ = 188.", "A polycrystal, by Hill's mean: bulk modulus 348 GPa, shear modulus 233 GPa, Young's modulus 571 GPa, Poisson's ratio 0.23."]}, "run_times": {"this_calculation": ["The learned potential PET-OMat, finite-difference Hessian to precondition DFT's relaxation, 2 runs (2 atoms): 1 s each on 4 vCPUs (Intel Xeon).", "VASP, SCAN relaxation in a fixed cell for the elastic constants, 2 runs (2 atoms, 26×26×26 k-mesh, 1 step): 3.6 to 4.1 min each on 16 vCPUs (AMD EPYC).", "Together these used 2.0 vCPU-hours."]}}